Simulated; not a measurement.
{"formula": "LaCuCl4", "space_group": "I4_1/amd", "property": "Bader charges", "method": {"name": "r²SCAN+rVV10, with Bader's analysis of the density", "program": "our DFT code", "known_error": "In our tests on over 100 crystals, our DFT code's and VASP's mean charges of an element differed by 0.01 e in the median, and by about 0.3 e at most, in perchlorates, where our DFT code's match a calculation with all the electrons."}, "notes": ["A Bader charge is not an oxidation state: in a salt it's usually smaller, and in an alloy it also counts how the atoms share the space.", "Our own script averages the atoms' charges, and gives any maximum of the density on a bond between two like atoms of a non-metal or metalloid to those atoms.", "The remaining notes are on the crystal's structure and ground state.", "r²SCAN binds monovalent Cu in halides too weakly against divalent Cu and the metal, by 0.3 to 0.5 eV for each Cu atom in our tests against measurement. So it makes the real CuCl, CuBr and CuI unstable, and halides with less Cu too stable.", "r²SCAN+rVV10 puts Cu's and Ag's filled d levels too high, so such a compound's gap is typically 1 to 2 eV too narrow, and can close."], "values": {"mean_charges_e": {"La": 2.13, "Cu": 0.69, "Cl": -0.7}, "mean_basin_volumes_Å3": {"La": 20.1, "Cu": 15.1, "Cl": 31.3}}, "structure": {"origin_choice": 2, "cell": {"a": 8.893, "c": 8.12}, "sites": [["La", "4a", 0, 0.75, 0.125], ["Cu", "4b", 0, 0.25, 0.375], ["Cl", "16h", 0, 0.0628, 0.1856]], "relaxed_in": "r²SCAN+rVV10", "starting_structure": "a calculated one from the Alexandria database"}, "ground_state": {"method": "r²SCAN+rVV10", "program": "our DFT code", "energy_above_hull_meV_per_atom": 82, "magnetic_order": "none"}, "run_times": {"this_property": ["Our DFT code, r²SCAN+rVV10 single point with Bader charges (12 atoms, 5×5×5 k-mesh): 37 s on 4 vCPUs (Intel Xeon)."]}}